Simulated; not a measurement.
{"formula": "NbFe9Al2", "space_group": "P4/mmm", "property": "magnetic ground state among collinear orders", "method": {"name": "r²SCAN", "program": "dft", "known_error": "On metals of V to Ni other than oxides and halides in our tests, it told rightly whether a magnet has a net moment or is an antiferromagnet in 82 of 96, made strong magnets' net moments 14% too large on average, and gave moments to 13 of 22 that have no magnetic order. Its competing phases and elements may have used any of our builds. Put on one zero, their energies agreed within 0.13 meV per atom in nine of ten, but about one magnetic run in fifty ended in another state."}, "notes": ["The moments are spins alone, and a site's is that within a sphere whose radius is about 0.4 of its atom's shortest bond.", "A label such as Fe1 counts that element's sites, in the structure's order.", "Moments that are too large can reverse the polarisation's sign, as they do in iron.", "r²SCAN puts the magnetic metals Cr, Fe and Co too low in energy beside many of their compounds, so one that has been made can seem unstable, most of all where that element is among its competing phases.", "In our tests r²SCAN made most magnetic metals' net moments too large, a few by over half. A weak moment can be several times too large, and even a large one may not be real."], "caution": "Some of these results are doubtful; see the notes after them.", "structure": {"cell": {"a": 3.596, "c": 11.474}, "sites": [["Nb", "1a", 0, 0, 0], ["Fe", "1c", 0.5, 0.5, 0], ["Fe", "2e", 0, 0.5, 0.5], ["Fe", "2h", 0.5, 0.5, 0.3407], ["Fe", "4i", 0, 0.5, 0.1786], ["Al", "2g", 0, 0, 0.339]], "relaxed_in": "r²SCAN", "starting_structure": "a guess, made by putting other elements into another crystal's structure, and relaxing or resizing it with learned potentials"}, "values": {"magnetic_order": "ferrimagnetic", "kind_of_order_is_decided_in_this_method": true, "net_moment_μB_per_formula_unit": 19.55, "magnetisation_T": 1.54, "site_moments_μB": {"Nb": -0.78, "Fe1": 2.14, "Fe2": 2.52, "Fe3": 2.47, "Fe4": 2.5, "Al": -0.16}, "spin_polarisation_at_fermi_level_percent": -21, "list_of_orders": [{"order": "parallel spins on Fe1, Fe2, Fe3 and Fe4 with Nb opposed", "energy_meV_per_magnetic_atom": 0}, {"order": "spins opposed in none of the Fe2–Fe2 pairs at 2.54 Å, none of the Fe2–Fe3 pairs at 2.56 Å, none of the Fe3–Fe4 pairs at 2.59 Å and half of the Fe1–Fe4 pairs at 2.73 Å", "energy_meV_per_magnetic_atom": 39}, {"order": "spins opposed in none of the Fe2–Fe2 pairs at 2.54 Å, none of the Fe2–Fe3 pairs at 2.56 Å, all of the Fe3–Fe4 pairs at 2.59 Å and none of the Fe1–Fe4 pairs at 2.73 Å", "energy_meV_per_magnetic_atom": 66}, {"order": "spins opposed in all of the Fe2–Fe2 pairs at 2.54 Å, half of the Fe2–Fe3 pairs at 2.56 Å, half of the Fe3–Fe4 pairs at 2.59 Å and half of the Fe1–Fe4 pairs at 2.73 Å", "energy_meV_per_magnetic_atom": 300}]}, "ground_state": {"method": "r²SCAN", "program": "dft", "energy_above_hull_meV_per_atom": 93}, "notes_on_the_results": {"notes": ["By their coarse meshes of k-points, the list's energies can be several meV off.", "The polarisation is averaged over about 0.1 eV, and is negative since it favours the minority spin.", "This is the lowest state found from 27 collinear starts. The list's distances and energies, per Fe, are from rougher runs with fewer k-points, on the structure relaxed from parallel spins. With the two compared states relaxed and with the full k-points, the best other state of short period whose large spins aren't parallel (spins opposed in none of the Fe2–Fe2 pairs at 2.54 Å, none of Fe2–Fe3 at 2.56 Å, all of Fe3–Fe4 at 2.59 Å and none of Fe1–Fe4 at 2.73 Å) lies 53 meV per Fe higher. An order that turns over less often, as with two layers up and two down, or unevenly, as with one spin in four, lies closer to parallel spins, at +39 meV per Fe in the rougher runs, but isn't counted as the best other state. The list leaves out further states, from +110 up."]}}